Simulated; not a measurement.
{"formula": "CdZn7Se8", "space_group": "F-43m", "property": "surface energy and band edges", "of": {"face": "(3 3 1)", "terminations": ["4 Zn, with 4 Se at 0.35 Å beneath it as cut", "3 Se, with Se at 0.12 Å beneath it as cut"]}, "method": {"name": "r²SCAN on a slab", "program": "dft"}, "notes": ["The cut breaks 7.0 Zn–Se (2.45 to 2.48 Å) and 1.4 Cd–Se (2.60 Å) bonds per nm², for the two new faces together.", "The slab's two sides differ, so its energy and stress are their means, and any pair of numbers is in the order of the terminations.", "The slab is bare and stoichiometric. A learned potential (PET-OMat) chose its cut.", "The remaining notes are on the crystal's structure and ground state.", "The gap in r²SCAN is typically 20 to 30% too narrow, by our tests."], "caution": "Some of these results are doubtful; see the notes after them.", "values": {"mean_surface_energy_J_per_m2": null, "ionisation_energy_eV": null, "electron_affinity_eV": null}, "structure": {"cell": {"a": 11.452}, "sites": [["Cd", "4a", 0, 0, 0], ["Zn", "4b", 0.5, 0.5, 0.5], ["Zn", "24g", 0.0007, 0.25, 0.25], ["Se", "16e", 0.3749, 0.3749, 0.3749], ["Se", "16e", 0.8692, 0.8692, 0.8692]], "relaxed_in": "r²SCAN", "starting_structure": "an ordered model of a disordered alloy, made by putting other elements into a structure from the Materials Project or the Crystallography Open Database and relaxing it with the learned potential PET-OMat", "slab": {"atoms": 96, "thickness_A": 15.8, "surface_cell": {"a": 8.1, "b": 18.11, "gamma": 77.1}}}, "ground_state": {"method": "r²SCAN", "program": "dft", "energy_above_hull_meV_per_atom": 12, "magnetic_order": "none"}, "notes_on_the_results": {"notes": ["As cut, the slab seems to have an electric field inside, from a polar cut or from charge that passes between its sides, and it wasn't relaxed. Another termination of this face needn't have one. Such a field tilts a slab's levels, and makes its energy depend on its thickness. So its figures are unreliable, and none is given as a value."], "on_the_method": {"known_error": "None applies, since it gives no value."}}, "run_times": {"this_property": ["The learned potential PET-OMat, first guess at the structure, which DFT may not use (16 atoms): 12 s on 4 vCPUs (Intel Xeon).", "The learned potential PET-OMat, screening and relaxations of candidate slabs, 4 runs (at most 128 atoms): from 38 s (1 face) to 3.4 min (7 faces) on 16 vCPUs, summing to 8.9 min.", "r²SCAN single point, 17 runs: from 20 s (48 atoms, 9 k-points, cell with vacuum) to 7.7 min (96 atoms, 21 k-points, cell with vacuum) on 16 vCPUs, summing to 46 min.", "r²SCAN single point, 7 runs: from 12 s (16 atoms, 40 k-points) to 95 s (48 atoms, 6 k-points, cell with vacuum) on 4 vCPUs, summing to 4.1 min.", "r²SCAN relaxation in a fixed cell, 6 runs (4 k-points, cell with vacuum): from 12 s (32 atoms, 4 steps) to 2.3 min (96 atoms, 5 steps) on 16 vCPUs, summing to 5.9 min.", "r²SCAN single point with band energies, 3 runs (cell with vacuum): from 33 s (48 atoms, 9 k-points, bands at 11 k-points) to 4.5 min (96 atoms, 4 k-points, bands at 14 k-points) on 16 vCPUs (AMD EPYC), summing to 8.3 min.", "r²SCAN single point with band energies (16 atoms, 3×3×3 k-mesh, bands at 1 k-point): 8 s on 4 vCPUs (AMD EPYC).", "HSE06 single point (16 atoms, 3×3×3 k-mesh): 20 s on 16 vCPUs (AMD EPYC).", "HSE06 single point, 2 runs (4 k-points, cell with vacuum): 7.2 min (32 atoms) and 54 min (48 atoms) on 16 vCPUs (AMD EPYC).", "HSE06 single point (64 atoms, 2 k-points, cell with vacuum): 32 min on 32 vCPUs (Intel Xeon).", "Together these used 52 vCPU-hours.", "These runs were for 6 cuts of its faces together."]}}